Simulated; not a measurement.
{"formula": "LaTa3O9", "space_group": "C2/m", "property": "point defect", "of": {"defect": "La vacancy"}, "method": {"name": "r²SCAN supercell at one k-point, searched from several starting structures in PBEsol, corrected for its size, and set against HSE06's band edges", "program": "VASP 6.6.1, with our DFT code for the band edges and the permittivity, and pydefect 0.10.1 for the correction"}, "notes": ["Charges from +1 to −3 were calculated, in a supercell of 78 atoms whose images lie 9.7 Å apart. There, at one mean-value k-point, away from Γ, VASP relaxed 49 defect structures with PBEsol, and then, with r²SCAN, the best at each charge that the defect held. A relaxation stops, often at its first step in the second functional, once it is predicted to gain under 4 meV more in the first or 8 meV in the second, and that gain is counted. One that runs out of steps may have up to 50 meV left. The size correction (after Kumagai and Oba) uses a static permittivity of 58 to 131 by axis.", "At a charge of −1 or above, the vacancy's holes can bond the anions around it in many ways. So further starting structures brought those anions together, or moved one towards the empty site. The most promising new structures, if any, were also relaxed in r²SCAN, and count where it finds them clearly lower. A still lower one isn't ruled out.", "Only the nearest neighbours are listed, so longer bonds may be left out. In such a compound of Ta, HSE06's gap may be too wide as well as too narrow, and the levels' depths err with it. The edges' error also passes into the formation energies of charged states, and of those with a shallow or localised carrier.", "The remaining notes are on the crystal's structure and ground state.", "The gap in r²SCAN is typically 20 to 30% too narrow, by our tests."], "caution": "Some of these results are doubtful; see the notes after them.", "structure": {"cell": {"a": 16.651, "b": 5.541, "c": 9.689, "beta": 125.02}, "sites": [["La", "4i", 0.1681, 0, 0.0008], ["Ta", "4i", 0.0846, 0, 0.2518], ["Ta", "4i", 0.2473, 0, 0.734], ["Ta", "4i", 0.424, 0, 0.26], ["O", "2a", 0, 0, 0], ["O", "2d", 0, 0.5, 0.5], ["O", "4i", 0.1656, 0, 0.4963], ["O", "4i", 0.3248, 0, 0.0004], ["O", "8j", 0.0091, 0.2406, 0.7673], ["O", "8j", 0.165, 0.2412, 0.233], ["O", "8j", 0.1734, 0.2495, 0.7703]], "relaxed_in": "r²SCAN", "starting_structure": "a calculated one from the Materials Project"}, "values": {"host_band_gap_eV": 3.79, "stable_charges": null, "transition_levels": [{"charges": "+1/-1", "above_valence_band_eV": null, "below_conduction_band_eV": null}, {"charges": "-1/-2", "above_valence_band_eV": null, "below_conduction_band_eV": null}, {"charges": "-2/-3", "above_valence_band_eV": 0.85, "below_conduction_band_eV": 2.94}], "formation_energy_with_fermi_level_at_valence_band_top_eV": {"+1": 4.12, "0": 4.99, "-1": null, "-2": 6.26, "-3": 7.11}, "formation_energy_with_fermi_level_in_mid_gap_eV": 1.42, "growth_for_these_energies": {"favours_the_defect": "most", "chemical_potentials_from_elements_at_0_K_eV": {"La": -8.54}, "in_equilibrium_with": ["the phases into which the crystal would decompose, in its place", "O₂ gas at 1000 K and 1 bar", "solid LaTa₇O₁₉ from the Materials Project", "solid LaTaO₄ from the Materials Project"]}, "opposite_growth": {"chemical_potentials_from_elements_at_0_K_eV": {"La": -3.63}, "in_equilibrium_with": ["the phases into which the crystal would decompose, in its place", "elemental Ta", "solid LaTa₇O₁₉ from the Materials Project", "solid LaTaO₄ from the Materials Project"], "adds_to_formation_energy_eV": 4.91}, "unpaired_electrons": {"+1": 0, "-1": 0, "-2": 1, "-3": 0}}, "ground_state": {"method": "r²SCAN", "program": "our DFT code", "energy_above_hull_meV_per_atom": 16, "magnetic_order": "none"}, "notes_on_the_results": {"notes": ["Aligned by the mean electrostatic potential, HSE06's valence-band top lies 0.70 eV below r²SCAN's, and its conduction-band bottom 0.26 eV above r²SCAN's, whose gap is 2.83 eV with the supercell's settings. These values leave out spin–orbit coupling, which narrows the ground state's gap by 0.05 eV. Unless it is said below, a deep level stays put while those edges move, so its depth changes by that edge's shift.", "At a charge of −3, its 12 nearest O (at first 2.61 to 2.79 Å away) move about 0.15 Å outwards. At a charge of −2, with one unpaired electron and 53% of the atoms' spin on one O, its 12 nearest O (at first 2.61 to 2.79 Å away) move about 0.1 Å outwards. At a charge of +1, one O atom nearby moves 1.3 Å towards the site, and then has 1 O at 1.50 Å, while one other O atom moves 1.3 Å towards the site, and 4 atoms have between them formed 2 O–O bonds of 1.50 Å.", "At a charge of −1 it or the atoms near it can rearrange, but the best such structure that was found misses being stable by 0.27 eV where it comes nearest: one O atom nearby moves 1.3 Å, and then has 1 O at 1.51 Å.", "These energies put the crystal 8 meV per atom above its competing phases of other formulas, which is within the functional's error, so it is taken as level with them, which narrows the chemical potentials' range or fixes them.", "At a charge of +1 the defect can capture an electron from the conduction-band bottom, which frees 2.92 eV. Its luminescence isn't settled, since with the atoms held the charge of 0 didn't stay on the defect, so these numbers are only for information. The atoms then move, by 10.0 amu^½ Å in mass-weighted distance, and give 3.37 eV to phonons, which is more than that, so it gives off no light. Of that relaxation, 0.22 eV is the correction for the cell's size, mostly for the ions' polarisation beyond it. The motion and its forces are only those within the cell. By the forces that set off that motion, the phonons' mean energy is 4 meV, and so the Huang–Rhys factor is 749. The two states' parabolas cross 0.02 eV up, which is the classical barrier to capture without light. Any error in HSE06's gap passes into these energies. This capture is at the level (+1/0), 0.87 eV above the valence-band top and 2.92 eV below the conduction-band bottom. That isn't among the levels above, since the state at a charge of 0 misses being stable by 0.16 eV where it comes nearest. In that state, with one unpaired electron and 59% of the atoms' spin on one O, one O atom nearby moves 1.4 Å towards the site, and then has 1 O at 1.48 Å.", "The closed shell at a charge of −1 came out unstable beside a stable open one, from whose structure it wasn't started. So a lower form or spin of it may have been missed, and its energy and levels aren't settled. With the Fermi level at the valence-band top, Ta on La's site and a distant vacancy of Ta together cost 1.4 eV less, so there this vacancy may turn into such a pair.", "These numbers aren't settled, and are only for information. The charges that came out stable are +1, −2 and −3. With the Fermi level at the valence-band top, the formation energy came out at 5.82 eV at a charge of −1. Counted from the valence-band top, the runs put the level (+1/−2) at 0.71 eV.", "O₂ is taken as no richer than at 1000 K and 1 bar, and all else is at 0 K. With the Fermi level less than 1.42 eV below the conduction-band bottom its energy is below zero, so it would form until it had pushed the Fermi level back.", "The remaining notes are on the crystal's structure and ground state.", "The crystal lies 16 meV per atom above another structure of this formula, one built by analogy with a form of PrTa₃O₉, in space group P2_1/m.", "Another structure of this formula, a measured one (COD 1540895) in space group Pnma, lies 12 meV per atom below the crystal."], "on_the_method": {"known_error": "This sort of defect wasn't checked systematically, but donors' levels deeper than 0.1 eV were 0.4 eV from measured ones on average, and anion vacancies' 0.6 eV; formation energies were 0.5 eV off for Schottky and Frenkel pairs, nearly all in halides, and a like calculation of neutral oxygen vacancies was 0.8 eV off."}}, "run_times": {"this_property": ["Our DFT code, r²SCAN single point (26 atoms, 36 k-points): 16 s on 4 vCPUs (AMD EPYC).", "Our DFT code, HSE06 single point with band energies (26 atoms, 36 k-points, bands at 4 k-points): 4.8 min on 16 vCPUs (AMD EPYC).", "Our DFT code, r²SCAN single point with band energies (26 atoms, 72 k-points, bands at 4 k-points): 10 s on 16 vCPUs (AMD EPYC).", "Our DFT code, r²SCAN DFPT Γ-point phonons, permittivity and Born charges with their ground state (26 atoms, 36 k-points, further k-points of its own for the field's response): 1.9 min on 16 vCPUs (AMD EPYC).", "Our DFT code, r²SCAN DFPT Γ-point phonons with their ground state (26 atoms, 108 k-points): 2.4 min on 16 vCPUs (AMD EPYC).", "pydefect, finite-size charge corrections, 51 runs: 2 to 4 s each on 4 vCPUs, summing to 2.4 min.", "Its runs, timed or not, include those on the perfect crystal, and any on an element, but not those behind its hull of competing phases."]}}